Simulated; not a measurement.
{"formula": "LiI", "space_group": "Fm-3m", "property": "Bader charges", "method": {"name": "r²SCAN+rVV10, with Bader's analysis of the density", "program": "our DFT code", "known_error": "In our tests on over 100 crystals, our DFT code's and VASP's mean charges of an element differed by 0.01 e in the median, and by about 0.3 e at most, in perchlorates, where our DFT code's match a calculation with all the electrons."}, "notes": ["A Bader charge is not an oxidation state: in a salt it's usually smaller, and in an alloy it also counts how the atoms share the space.", "Our own script averages the atoms' charges, and gives any maximum of the density on a bond between two like atoms of a non-metal or metalloid to those atoms.", "The values leave out spin–orbit coupling.", "The remaining notes are on the crystal's structure and ground state.", "The gap of a halide in r²SCAN+rVV10 is typically 25 to 35% too narrow, by our tests.", "With spin–orbit coupling a gap in r²SCAN+rVV10 is usually too narrow, so it needn't be nearer the real one than the gap without."], "values": {"mean_charges_e": {"Li": 0.91, "I": -0.91}, "mean_basin_volumes_Å3": {"Li": 4.2, "I": 48.9}}, "structure": {"cell": {"a": 5.965}, "sites": [["Li", "4a", 0, 0, 0], ["I", "4b", 0.5, 0.5, 0.5]], "relaxed_in": "r²SCAN+rVV10", "starting_structure": "a measured one from the Crystallography Open Database"}, "ground_state": {"method": "r²SCAN+rVV10", "program": "our DFT code", "energy_above_hull_meV_per_atom": 0, "magnetic_order": "none"}, "run_times": {"this_property": ["Our DFT code, r²SCAN+rVV10 single point with Bader charges (2 atoms, 9×9×9 k-mesh): 3 s on 4 vCPUs (AMD EPYC)."]}}